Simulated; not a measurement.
{"title": "an adsorbed MoF₃ taking F from the terrace, and leaving as MoF₄, on Mo(110) with 9 F on the cell's terrace", "sort": "a metal adatom's uptake of a ligand, and its desorption", "process": "chemical etching, by neutral molecules or atoms in a vacuum, with no ions, light or solvent", "equation": "*MoF₃ + *F → MoF₄(g)", "notation": "A star marks an atom or group that is bound to the metal, and (g) one molecule in the gas. The adatom is written with every ligand that touches it, whether or not that also touches the terrace.", "surface": "Mo(110), with one Mo adatom as *MoF₃, and 9 further F on the terrace in each cell (8.0 per nm²). A learned potential relaxed 240 arrangements, and DFT 3 of the lowest that have just those ligands on the adatom, a further F near it and a whole terrace. The lowest that kept those ligands and the terrace in DFT began the search for paths. But the energies count from a form that r²SCAN+rVV10 puts about 0.10 eV lower. It came from a later check, which compared the minima that DFT had already met with any new ones that a learned potential proposed and DFT relaxed, with the further F at any distance. Another may be lower still.", "series": [{"series": "A metal's adatom takes a ligand from the terrace and desorbs (the element that it takes: F; the atoms of that element that it already has: 3; its other ligands, which are O atoms: 0; the atoms of that element on the cell's terrace: 9)", "what_changes": "the metal and its face", "here": "Mo on Mo(110)"}, {"series": "A metal's adatom takes a ligand from the terrace and desorbs (the metal and its face: Mo on Mo(110); the element that it takes: F; its other ligands, which are O atoms: 0; the atoms of that element on the cell's terrace: 9)", "what_changes": "the atoms of that element that it already has", "here": 3}, {"series": "A metal's adatom takes a ligand from the terrace and desorbs (the metal and its face: Mo on Mo(110); the element that it takes: F; the atoms of that element that it already has: 3; the atoms of that element on the cell's terrace: 9)", "what_changes": "its other ligands, which are O atoms", "here": 0}, {"series": "A metal's adatom takes a ligand from the terrace and desorbs (the metal and its face: Mo on Mo(110); the element that it takes: F; the atoms of that element that it already has: 3; its other ligands, which are O atoms: 0)", "what_changes": "the atoms of that element on the cell's terrace", "here": 9}], "method": {"slab": "The slab was cut from the bulk crystal, with 4 atomic layers. The lowest 2 are held at the bulk's places. For this record DFT relaxed all but the 32 held atoms of the slab's 77 (Mo₆₅F₁₂), in a periodic cell of 10.89 by 10.89 Å at 109° (1.12 nm²) that is 22.5 Å high.", "dft": "Plane-wave PAW DFT, with a cutoff of 570 eV (around which the plane waves fade out), a 3×3 mesh of k-points centred on Γ, Gaussian smearing of 0.2 eV and a dipole correction. Each gas is one molecule in a box, at the same cutoff. Structures were converged on r²SCAN+rVV10's own forces, to 0.03 eV/Å unless a doubt says otherwise, by our optimiser, in which a learned potential only chooses the next point. Each energy is then a single point with a search for lower electronic states, magnetic ones included. The values in rev-vdW-DF2 and RPBE are such single points on r²SCAN+rVV10's structures, and not those methods' own minima or saddles. RPBE has no dispersion term, so can put a state that dispersion binds, as it does a large adsorbed molecule, far too high.", "search": "Paths were searched with the potential PET-MAD (PET-MAD-S 1.6, learned from r²SCAN without spin), with D3(BJ) added. From 4 choices of reacting atoms it relaxed 378 poses with the bonds half made, tried to climb from 8 of them to saddles, and drove the bonds from 40 other starts, and found 48 paths, repeats included. The choices were of these sorts: with F pulled along the terrace; with F pulled off the terrace. 8 of the lowest paths were then tried in DFT. Each saddle has a negative curvature in DFT, and was followed down on both sides. A lower path, or another reaction altogether, may exist. Beside those counts, a second search from 47 new starts, with another learned potential, offered DFT three further paths. DFT's choice at that stage came from it. A further search with the first potential set a terrace's F down all around the group, and pulled it in from 8 places where it came to rest. That gave no path, or none that looked clearly better, for DFT to follow. The path from those searches leaves out a move of over 1 Å on the terrace. So a learned potential tried 239 hops, turns and uptakes, in search of a whole route, with any minima that the terrace's symmetry or an exchange of like atoms relates taken as one. DFT sized 3 routes, by a few steps of relaxation at new minima, and across the proposed modes of new saddles. The record gives the best that DFT then followed, with each saddle converged and followed down on both sides. Not every saddle's vibrations were calculated, and at those without, only a few directions were tested for a second negative curvature.", "zero_point_terms": "They are harmonic, from the vibrations of 9 atoms at and around the reacting bonds, with all the others held.", "warnings": "The optimiser's points go through the program's interface for dynamics, which can warn of a trajectory's energy whenever the search jumps to an unrelated structure. A real change of electronic state at a given structure shows against its single point, and is then listed as a doubt."}, "known_errors": ["This sort of step hasn't been checked against measurements. In a related check of 14 measured bonds of H, O, Cl and I atoms to metals, r²SCAN+rVV10 overbound by a mean 12% (28% in the four with a halogen), where RPBE erred by 5%.", "In 25 such steps whose site and path were searched again, from other seeds and harder, the barrier moved by a mean 0.09 eV (16%). It fell by 0.1 to 0.2 eV in four, and rose by 0.1 to 0.5 eV in six. ", "Energies are electronic ones, extrapolated to no smearing, with no zero-point, thermal or entropy terms and no spin–orbit coupling. They hold for this slab and coverage, and the slab's size wasn't varied for this case.", "The adatom stands for one that a step edge, an ion or earlier etching has supplied, and the cost of making it isn't included. Real metals often etch through a thicker reacted layer, or as dimers and trimers, which weren't calculated."], "doubts": ["The leaving molecule has an open shell, for which semilocal DFT without spin–orbit coupling is less sure. That bears only on the energies to the gas.", "Some of these results are doubtful; see the notes after them."], "reacting_bonds": {"mechanism_searched": "The adatom binds one more F, which may also stay bound to the terrace. The path ends at the adsorbed MoF₄, if that has a minimum, and the desorption is then given only as an energy.", "bonds_to_form": ["Mo65–F69"], "bonds_free_to_break_or_stay": ["Mo52–F69", "Mo63–F69", "Mo64–F69"]}, "outcome": "8 saddles were found on the path. The step's largest rise is from the path's end to the products apart. At the barrier's saddle another adsorbed F moves most. The new bond forms over another saddle than the barrier's, which r²SCAN+rVV10 puts at +0.47 eV from the surface before the step. At the path's end the new ligand is on 1 terrace atom.", "values": [{"quantity": "barrier", "definition": "The energy of saddle 6 less that of the surface before the step. It's the path's largest rise from a minimum to a later saddle. Each method takes its own largest such value, among the sound states that it calculated, so in RPBE it's from the surface before the step to saddle 7.", "eV": {"r²SCAN+rVV10": 0.48, "rev-vdW-DF2": 0.52, "RPBE": 0.68}, "agreement": "The slab's 2 methods with dispersion span 0.04 eV, or 8% of r²SCAN+rVV10's value."}, {"quantity": "reverse barrier", "definition": "The energy of saddle 6 less that of the path's end. It's the largest such rise on the way back from the path's end, from a minimum that has the new bond, and before any clearly lower one that lacks it. Each method takes its own largest such value, among the sound states that it calculated, so in RPBE it's from the path's end to saddle 7.", "eV": {"r²SCAN+rVV10": 0.55, "rev-vdW-DF2": 0.52, "RPBE": 0.58}, "agreement": "The slab's 2 methods with dispersion span 0.03 eV, or 5% of r²SCAN+rVV10's value."}, {"quantity": "largest rise", "definition": "Each method's own largest rise from one state to a later one, between the reactants and the products, among the states that it calculated. In r²SCAN+rVV10 it's from the path's end to the products apart.", "eV": {"r²SCAN+rVV10": 4.02, "rev-vdW-DF2": 3.73, "RPBE": 2.07}, "agreement": "The slab's 2 methods with dispersion span 0.29 eV, or 7% of r²SCAN+rVV10's value.", "zero_point_term_to_add_eV": {"r²SCAN+rVV10": -0.05}}, {"quantity": "reaction energy", "definition": "The energy of the products apart less that of the surface before the step. It's negative where the step releases energy. The surface after is the lowest of 3 relaxed forms.", "eV": {"r²SCAN+rVV10": 3.95, "rev-vdW-DF2": 3.73, "RPBE": 2.07}, "agreement": "The slab's 2 methods with dispersion agree on the sign, and span 0.22 eV, or 6% of r²SCAN+rVV10's value. RPBE, without dispersion, has the same sign as r²SCAN+rVV10.", "zero_point_term_to_add_eV": {"r²SCAN+rVV10": -0.06}}, {"quantity": "reaction energy before anything leaves", "definition": "The energy of the path's end less that of the surface before the step. The path's end may not be the adsorbed product's lowest form.", "eV": {"r²SCAN+rVV10": -0.07, "rev-vdW-DF2": 0.0, "RPBE": 0.11}, "agreement": "The slab's 2 methods with dispersion span 0.07 eV. RPBE, without dispersion, has the opposite sign to r²SCAN+rVV10.", "zero_point_term_to_add_eV": {"r²SCAN+rVV10": -0.01}}, {"quantity": "desorption energy of what leaves", "definition": "The energy of the products apart less that of the path's end. It includes the surface's relaxation afterwards, and no barrier to it was searched for. The path's end may not be the adsorbed product's lowest form.", "eV": {"r²SCAN+rVV10": 4.02, "rev-vdW-DF2": 3.73, "RPBE": 1.96}, "agreement": "The slab's 2 methods with dispersion agree on the sign, and span 0.29 eV, or 7% of r²SCAN+rVV10's value. RPBE, without dispersion, has the same sign as r²SCAN+rVV10.", "zero_point_term_to_add_eV": {"r²SCAN+rVV10": -0.05}}, {"quantity": "reaction energy to the lowest adsorbed product found", "definition": "The energy of the lowest adsorbed product found, less that of the surface before the step. It came from a later check, which compared the minima that DFT had already met with any new ones that a learned potential proposed and DFT relaxed. No path to it is given. In it the adatom is on 4 terrace atoms, and has F at 2.00 Å (on 1 terrace atom), F at 2.00 Å (on 1 terrace atom), F at 2.00 Å (on 1 terrace atom) and F at 2.00 Å (on 1 terrace atom).", "eV": {"r²SCAN+rVV10": -0.33, "rev-vdW-DF2": -0.23, "RPBE": -0.12}, "agreement": "The slab's 2 methods with dispersion agree on the sign, and span 0.10 eV, or 30% of r²SCAN+rVV10's value. RPBE, without dispersion, has the same sign as r²SCAN+rVV10."}, {"quantity": "desorption energy from the lowest adsorbed product found", "definition": "The energy of the products apart less that of this adsorbed product. No barrier to it was searched for.", "eV": {"r²SCAN+rVV10": 4.28, "rev-vdW-DF2": 3.96, "RPBE": 2.18}, "agreement": "The slab's 2 methods with dispersion agree on the sign, and span 0.32 eV, or 7% of r²SCAN+rVV10's value. RPBE, without dispersion, has the same sign as r²SCAN+rVV10."}], "notes": ["Where two minima follow each other on the path, the saddle between them wasn't located. They can differ in conformation or in bonding.", "In the surface after the step the other adsorbed F atoms are in the lowest arrangement that was relaxed for this record, so the energies to the gas include their rearranging.", "No rate is given, since the barrier or the vibrations that were calculated don't support one.", "In rev-vdW-DF2 the atoms' moments differ much from r²SCAN+rVV10's in saddle 3, saddle 4, saddle 5, saddle 6, saddle 7, saddle 8 and the path's end.", "In RPBE the atoms' moments differ much from r²SCAN+rVV10's in saddle 5 and saddle 8."], "states": {"about": "All of these are r²SCAN+rVV10's, unless a key names another method. An atom's number is its place in the cell, and a bonded neighbour is any atom within about 1.3 times the sum of the covalent radii, which at a saddle can be a mere contact. Energies count from the surface before the step, with any arriving gas far away. An imaginary wavenumber is from DFT's curvature along a direction that the optimiser's model gave, so its size is a lower limit. Atoms' moments are Hirshfeld's. Where a molecule has no bound empty level, its LUMO is a state of its box. A d band's centre is taken from 10 eV below the Fermi level to 5 eV above. The dipole is the whole cell's, and is positive where its positive end is on top.", "in_order": [{"state": "the surface before the step", "is": "a minimum", "energy_eV": 0.0, "lengths_Å": {"Mo65–F69": 4.92, "Mo52–F69": 3.73, "Mo63–F69": 2.11, "Mo64–F69": 2.24}, "bonded_neighbours_Å": {"Mo52": "11 Mo at 2.53 to 3.25", "Mo63": "F69 2.11, F77 2.22, 10 Mo at 2.55 to 3.26", "Mo64": "F73 2.08, F69 2.24, 10 Mo at 2.63 to 3.20", "Mo65": "F66 1.89, F68 2.03, F67 2.04, Mo52 2.53, Mo53 2.57, Mo56 2.84, Mo49 2.86", "F69": "Mo63 2.11, Mo64 2.24, Mo59 2.31"}, "bader_charges_e": {"Mo52": 0.03, "Mo63": 0.4, "Mo64": 0.49, "Mo65": 1.22, "F69": -0.71}, "work_function_eV": 6.11, "d_band_centres_from_the_fermi_level_eV": {"Mo52": -0.41, "Mo63": -0.49, "Mo64": -0.47, "Mo65": -0.03}, "dipole_e_Å": -0.83}, {"state": "the path's start", "is": "a minimum", "energy_eV": 0.0, "lengths_Å": {"Mo65–F69": 4.92, "Mo52–F69": 3.73, "Mo63–F69": 2.11, "Mo64–F69": 2.24}}, {"state": "saddle 1", "is": "a saddle", "energy_eV": 0.25, "lengths_Å": {"Mo65–F69": 4.96, "Mo52–F69": 3.75, "Mo63–F69": 2.12, "Mo64–F69": 2.24}, "angles_deg": {"Mo52–F69–Mo65": 30, "Mo63–F69–Mo65": 80, "Mo64–F69–Mo65": 57}, "imaginary_wavenumber_per_cm": 88, "bonded_neighbours_Å": {"Mo52": "11 Mo at 2.55 to 3.22", "Mo63": "F77 2.11, F69 2.12, 10 Mo at 2.65 to 3.22", "Mo64": "F73 2.08, F69 2.24, 10 Mo at 2.63 to 3.22", "Mo65": "F66 1.88, F68 2.03, F67 2.03, Mo52 2.55, Mo53 2.55, Mo56 2.84, Mo49 2.86", "F69": "Mo63 2.12, Mo64 2.24, Mo59 2.27"}, "bader_charges_e": {"Mo52": 0.02, "Mo63": 0.48, "Mo64": 0.48, "Mo65": 1.23, "F69": -0.71}, "work_function_eV": 6.2, "dipole_e_Å": -0.88, "other_bonds_since_the_reactants": "Mo58–F77 parted"}, {"state": "intermediate 1", "is": "a minimum", "energy_eV": 0.04, "lengths_Å": {"Mo65–F69": 5.0, "Mo52–F69": 3.76, "Mo63–F69": 2.12, "Mo64–F69": 2.26}, "other_bonds_since_the_reactants": "Mo51–F77 formed, and Mo58–F77 parted"}, {"state": "saddle 2", "is": "a saddle", "energy_eV": 0.47, "lengths_Å": {"Mo65–F69": 4.97, "Mo52–F69": 3.75, "Mo63–F69": 2.13, "Mo64–F69": 2.25}, "angles_deg": {"Mo52–F69–Mo65": 30, "Mo63–F69–Mo65": 81, "Mo64–F69–Mo65": 57}, "imaginary_wavenumber_per_cm": 154, "bonded_neighbours_Å": {"Mo52": "11 Mo at 2.58 to 3.28", "Mo63": "F69 2.13, F77 2.15, 10 Mo at 2.61 to 3.15", "Mo64": "F73 2.08, F69 2.25, 10 Mo at 2.61 to 3.22", "Mo65": "F66 1.95, F68 2.00, F67 2.02, Mo53 2.52, Mo52 2.58, Mo56 2.82, Mo49 2.85", "F69": "Mo63 2.13, Mo64 2.25, Mo59 2.27"}, "bader_charges_e": {"Mo52": -0.06, "Mo63": 0.44, "Mo64": 0.49, "Mo65": 1.14, "F69": -0.72}, "work_function_eV": 5.54, "dipole_e_Å": -0.47, "other_bonds_since_the_reactants": "Mo51–F77 formed, and Mo58–F77 parted"}, {"state": "intermediate 2", "is": "a minimum", "energy_eV": 0.17, "lengths_Å": {"Mo65–F69": 4.77, "Mo52–F69": 3.75, "Mo63–F69": 2.13, "Mo64–F69": 2.26}, "other_bonds_since_the_reactants": "Mo51–F77 and Mo53–F66 formed, and Mo58–F77 parted"}, {"state": "intermediate 3", "is": "a minimum", "energy_eV": 0.21, "lengths_Å": {"Mo65–F69": 4.77, "Mo52–F69": 3.78, "Mo63–F69": 2.13, "Mo64–F69": 2.28}, "other_bonds_since_the_reactants": "Mo51–F77, Mo53–F66 and Mo60–F73 formed, and Mo58–F77 parted"}, {"state": "saddle 3", "is": "a saddle", "energy_eV": 0.42, "lengths_Å": {"Mo65–F69": 4.81, "Mo52–F69": 3.78, "Mo63–F69": 2.12, "Mo64–F69": 2.27}, "angles_deg": {"Mo52–F69–Mo65": 30, "Mo63–F69–Mo65": 80, "Mo64–F69–Mo65": 58}, "imaginary_wavenumber_per_cm": 109, "bonded_neighbours_Å": {"Mo52": "11 Mo at 2.46 to 3.28", "Mo63": "F69 2.12, F77 2.15, 10 Mo at 2.61 to 3.13", "Mo64": "F73 2.09, F69 2.27, 10 Mo at 2.62 to 3.18", "Mo65": "F68 2.01, F67 2.03, F66 2.09, Mo52 2.46, Mo53 2.63, Mo56 2.88, Mo49 2.89", "F69": "Mo63 2.12, Mo59 2.25, Mo64 2.27"}, "bader_charges_e": {"Mo52": 0.0, "Mo63": 0.47, "Mo64": 0.42, "Mo65": 1.01, "F69": -0.71}, "moments_muB": {"cell": 0.95, "Mo52": -0.01, "Mo63": 0.0, "Mo64": -0.01, "Mo65": 1.03, "F69": 0.0}, "work_function_eV": 5.28, "dipole_e_Å": -0.32, "other_bonds_since_the_reactants": "Mo51–F77, Mo53–F66 and Mo60–F73 formed, and Mo58–F77 and Mo60–F74 parted"}, {"state": "intermediate 4", "is": "a minimum", "energy_eV": 0.38, "lengths_Å": {"Mo65–F69": 4.79, "Mo52–F69": 3.77, "Mo63–F69": 2.12, "Mo64–F69": 2.26}, "other_bonds_since_the_reactants": "Mo51–F77, Mo53–F66 and Mo60–F73 formed, and Mo58–F77 and Mo60–F74 parted"}, {"state": "saddle 4", "is": "a saddle", "energy_eV": 0.47, "lengths_Å": {"Mo65–F69": 4.77, "Mo52–F69": 3.75, "Mo63–F69": 2.12, "Mo64–F69": 2.24}, "angles_deg": {"Mo52–F69–Mo65": 31, "Mo63–F69–Mo65": 82, "Mo64–F69–Mo65": 60}, "imaginary_wavenumber_per_cm": 118, "bonded_neighbours_Å": {"Mo52": "11 Mo at 2.47 to 3.26", "Mo63": "F69 2.12, F77 2.15, 10 Mo at 2.61 to 3.10", "Mo64": "F73 2.13, F69 2.24, 10 Mo at 2.67 to 3.20", "Mo65": "F68 2.01, F67 2.03, F66 2.08, Mo52 2.47, Mo53 2.63, Mo56 2.87, Mo49 2.89", "F69": "Mo63 2.12, Mo64 2.24, Mo59 2.26"}, "bader_charges_e": {"Mo52": -0.01, "Mo63": 0.48, "Mo64": 0.42, "Mo65": 1.02, "F69": -0.72}, "moments_muB": {"cell": 0.95, "Mo52": -0.02, "Mo63": 0.0, "Mo64": -0.01, "Mo65": 1.04, "F69": 0.0}, "work_function_eV": 5.27, "dipole_e_Å": -0.3, "other_bonds_since_the_reactants": "Mo51–F77, Mo53–F66 and Mo60–F73 formed, and Mo58–F77 and Mo60–F74 parted"}, {"state": "intermediate 5", "is": "a minimum", "energy_eV": 0.13, "lengths_Å": {"Mo65–F69": 4.78, "Mo52–F69": 3.76, "Mo63–F69": 2.13, "Mo64–F69": 2.23}, "other_bonds_since_the_reactants": "Mo51–F77, Mo53–F66, Mo58–F74, Mo60–F73 and Mo62–F74 formed, and Mo58–F77 and Mo60–F74 parted"}, {"state": "saddle 5", "is": "a saddle", "energy_eV": 0.4, "lengths_Å": {"Mo65–F69": 4.73, "Mo52–F69": 3.7, "Mo63–F69": 2.15, "Mo64–F69": 2.21}, "angles_deg": {"Mo52–F69–Mo65": 31, "Mo63–F69–Mo65": 84, "Mo64–F69–Mo65": 62}, "imaginary_wavenumber_per_cm": 180, "bonded_neighbours_Å": {"Mo52": "11 Mo at 2.47 to 3.27", "Mo63": "F77 2.14, F69 2.15, 10 Mo at 2.61 to 3.11", "Mo64": "F69 2.21, 10 Mo at 2.63 to 3.18", "Mo65": "F68 2.01, F67 2.02, F66 2.10, Mo52 2.47, Mo53 2.62, Mo56 2.85, Mo49 2.88", "F69": "Mo63 2.15, Mo64 2.21, Mo59 2.30"}, "bader_charges_e": {"Mo52": -0.01, "Mo63": 0.48, "Mo64": 0.3, "Mo65": 0.99, "F69": -0.72}, "moments_muB": {"cell": 0.91, "Mo52": -0.01, "Mo63": 0.0, "Mo64": -0.02, "Mo65": 1.04, "F69": 0.0}, "work_function_eV": 5.08, "dipole_e_Å": -0.19, "other_bonds_since_the_reactants": "Mo51–F77, Mo53–F66, Mo58–F74, Mo60–F73 and Mo62–F74 formed, and Mo58–F77, Mo60–F74 and Mo64–F73 parted"}, {"state": "intermediate 6", "is": "a minimum", "energy_eV": 0.18, "lengths_Å": {"Mo65–F69": 4.73, "Mo52–F69": 3.72, "Mo63–F69": 2.15, "Mo64–F69": 2.23}, "other_bonds_since_the_reactants": "Mo51–F77, Mo53–F66, Mo57–F73, Mo58–F74, Mo60–F73 and Mo62–F74 formed, and Mo58–F77, Mo60–F74 and Mo64–F73 parted"}, {"state": "saddle 6", "is": "a saddle", "energy_eV": 0.48, "lengths_Å": {"Mo65–F69": 4.32, "Mo52–F69": 3.41, "Mo63–F69": 2.14, "Mo64–F69": 2.08}, "angles_deg": {"Mo52–F69–Mo65": 35, "Mo63–F69–Mo65": 91, "Mo64–F69–Mo65": 72}, "imaginary_wavenumber_per_cm": 102, "bonded_neighbours_Å": {"Mo52": "11 Mo at 2.46 to 3.26", "Mo63": "F77 2.13, F69 2.14, 10 Mo at 2.61 to 3.26", "Mo64": "F69 2.08, 10 Mo at 2.56 to 3.27", "Mo65": "F68 2.02, F67 2.03, F66 2.09, Mo52 2.46, Mo53 2.63, Mo56 2.84, Mo49 2.91", "F69": "Mo64 2.08, Mo63 2.14"}, "bader_charges_e": {"Mo52": 0.0, "Mo63": 0.5, "Mo64": 0.3, "Mo65": 1.01, "F69": -0.71}, "moments_muB": {"cell": 0.96, "Mo52": -0.01, "Mo63": 0.01, "Mo64": -0.01, "Mo65": 1.05, "F69": 0.0}, "work_function_eV": 5.22, "dipole_e_Å": -0.28, "other_bonds_since_the_reactants": "Mo51–F77, Mo53–F66, Mo57–F73, Mo58–F74, Mo60–F73 and Mo62–F74 formed, and Mo54–F72, Mo58–F77, Mo59–F69, Mo60–F74 and Mo64–F73 parted"}, {"state": "intermediate 7", "is": "a minimum", "energy_eV": 0.32, "lengths_Å": {"Mo65–F69": 3.9, "Mo52–F69": 3.11, "Mo63–F69": 2.14, "Mo64–F69": 2.08}, "other_bonds_since_the_reactants": "Mo51–F77, Mo53–F66, Mo57–F73, Mo58–F74, Mo60–F73, Mo62–F74 and Mo63–F72 formed, and Mo54–F72, Mo58–F77, Mo59–F69, Mo60–F74 and Mo64–F73 parted"}, {"state": "saddle 7", "is": "a saddle", "energy_eV": 0.4, "lengths_Å": {"Mo65–F69": 3.47, "Mo52–F69": 2.52, "Mo63–F69": 2.19, "Mo64–F69": 2.09}, "angles_deg": {"Mo52–F69–Mo65": 46, "Mo63–F69–Mo65": 119, "Mo64–F69–Mo65": 101}, "imaginary_wavenumber_per_cm": 66, "bonded_neighbours_Å": {"Mo52": "11 Mo at 2.51 to 3.38, F69 2.52", "Mo63": "F77 2.11, F69 2.19, F72 2.23, 10 Mo at 2.70 to 3.22", "Mo64": "F69 2.09, 10 Mo at 2.55 to 3.12", "Mo65": "F68 2.01, F67 2.05, F66 2.09, Mo52 2.51, Mo53 2.59, Mo56 2.75, Mo49 2.95", "F69": "Mo64 2.09, Mo63 2.19, Mo52 2.52"}, "bader_charges_e": {"Mo52": 0.13, "Mo63": 0.59, "Mo64": 0.28, "Mo65": 1.02, "F69": -0.72}, "moments_muB": {"cell": 1.06, "Mo52": 0.02, "Mo63": -0.01, "Mo64": 0.02, "Mo65": 1.05, "F69": 0.02}, "work_function_eV": 5.11, "dipole_e_Å": -0.21, "other_bonds_since_the_reactants": "Mo51–F77, Mo53–F66, Mo57–F73, Mo58–F74, Mo60–F73, Mo62–F74 and Mo63–F72 formed, and Mo54–F72, Mo58–F77, Mo59–F69, Mo60–F74 and Mo64–F73 parted"}, {"state": "intermediate 8", "is": "a minimum", "energy_eV": 0.4, "lengths_Å": {"Mo65–F69": 3.38, "Mo52–F69": 2.38, "Mo63–F69": 2.22, "Mo64–F69": 2.1}, "other_bonds_since_the_reactants": "Mo51–F77, Mo53–F66, Mo57–F73, Mo58–F74, Mo60–F73, Mo62–F74 and Mo63–F72 formed, and Mo54–F72, Mo58–F77, Mo59–F69, Mo60–F74 and Mo64–F73 parted"}, {"state": "saddle 8", "is": "a saddle", "energy_eV": 0.47, "lengths_Å": {"Mo65–F69": 2.92, "Mo52–F69": 2.23, "Mo63–F69": 2.5, "Mo64–F69": 2.15}, "angles_deg": {"Mo52–F69–Mo65": 57, "Mo63–F69–Mo65": 130, "Mo64–F69–Mo65": 113}, "imaginary_wavenumber_per_cm": 102, "bonded_neighbours_Å": {"Mo52": "F69 2.23, 11 Mo at 2.53 to 3.38", "Mo63": "F77 2.11, F72 2.22, F69 2.50, 10 Mo at 2.69 to 3.22", "Mo64": "F69 2.15, 10 Mo at 2.54 to 3.13", "Mo65": "F67 2.00, F66 2.01, F68 2.06, Mo52 2.53, Mo53 2.63, Mo56 2.87, Mo49 2.88", "F69": "Mo64 2.15, Mo52 2.23, Mo63 2.50"}, "bader_charges_e": {"Mo52": 0.22, "Mo63": 0.5, "Mo64": 0.24, "Mo65": 1.09, "F69": -0.74}, "moments_muB": {"cell": 0.61, "Mo52": -0.09, "Mo63": -0.01, "Mo64": 0.01, "Mo65": 0.75, "F69": 0.0}, "work_function_eV": 5.0, "dipole_e_Å": -0.14, "other_bonds_since_the_reactants": "Mo51–F77, Mo53–F66, Mo57–F73, Mo58–F74, Mo60–F73, Mo62–F74 and Mo63–F72 formed, and Mo54–F72, Mo58–F77, Mo59–F69, Mo60–F74 and Mo64–F73 parted"}, {"state": "the path's end", "is": "a minimum", "energy_eV": -0.07, "lengths_Å": {"Mo65–F69": 2.02, "Mo52–F69": 2.15, "Mo63–F69": 3.47, "Mo64–F69": 3.42}, "bonded_neighbours_Å": {"Mo52": "F69 2.15, 11 Mo at 2.60 to 3.41", "Mo63": "F77 2.11, F72 2.22, 10 Mo at 2.64 to 3.17", "Mo64": "10 Mo at 2.60 to 3.10", "Mo65": "F66 2.01, F69 2.02, F67 2.03, F68 2.03, Mo53 2.58, Mo52 2.60, Mo49 2.86, Mo56 2.87", "F69": "Mo65 2.02, Mo52 2.15"}, "bader_charges_e": {"Mo52": 0.31, "Mo63": 0.41, "Mo64": 0.03, "Mo65": 1.32, "F69": -0.7}, "moments_muB": {"cell": 0.52, "Mo52": -0.04, "Mo63": -0.02, "Mo64": 0.0, "Mo65": 0.66, "F69": 0.03}, "work_function_eV": 5.12, "dipole_e_Å": -0.22, "other_bonds_since_the_reactants": "Mo51–F77, Mo53–F66, Mo57–F73, Mo58–F74, Mo60–F73, Mo62–F74 and Mo63–F72 formed, and Mo54–F72, Mo58–F77, Mo59–F69, Mo60–F74 and Mo64–F73 parted"}, {"state": "the surface after the step", "is": "a minimum", "bonded_neighbours_Å": {"Mo52": "F75 2.10, 10 Mo at 2.53 to 3.14", "Mo63": "F73 2.10, 10 Mo at 2.53 to 3.14", "Mo64": "F75 2.33, F73 2.33, 10 Mo at 2.53 to 3.26"}, "bader_charges_e": {"Mo52": 0.23, "Mo63": 0.23, "Mo64": 0.35}, "work_function_eV": 4.88, "dipole_e_Å": -0.05}, {"state": "the leaving gas", "is": "a molecule of MoF₄", "lengths_Å": {"Mo65–F69": 1.86}, "bonded_neighbours_Å": {"Mo65": "F68 1.86, F69 1.86, F67 1.86, F66 1.86", "F69": "Mo65 1.86"}, "bader_charges_e": {"Mo65": 2.44, "F69": -0.61}, "moments_muB": {"molecule": 2.0, "Mo65": 1.59}, "homo_lumo_gap_eV": {"r²SCAN+rVV10": 2.6}}]}, "structures": {"about": "Positions in Å of the reacting groups and the atoms that hold them, with the vacuum along +z. The minima and saddles are r²SCAN+rVV10's. The slab is periodic in its plane, so two bonded atoms may be printed a cell apart.", "the path's start": "Mo49 3.70 5.09 12.61; Mo52 4.48 2.54 12.54; Mo53 6.36 5.19 12.53; Mo56 7.17 2.63 12.61; Mo59 -0.14 0.10 12.65; Mo63 2.82 0.00 12.65; Mo64 1.86 2.60 12.67; Mo65 5.42 3.83 14.50; F66 5.36 3.74 16.39; F67 3.78 5.02 14.70; F68 7.09 2.69 14.70; F69 1.52 0.87 14.06", "saddle 1": "Mo49 3.70 5.09 12.61; Mo52 4.49 2.55 12.54; Mo53 6.36 5.17 12.53; Mo56 7.18 2.64 12.62; Mo59 -0.10 0.06 12.66; Mo63 2.78 0.00 12.61; Mo64 1.86 2.61 12.68; Mo65 5.43 3.85 14.51; F66 5.42 3.83 16.40; F67 3.78 5.02 14.71; F68 7.10 2.70 14.71; F69 1.49 0.88 14.05", "saddle 2": "Mo49 3.69 5.07 12.61; Mo52 4.48 2.51 12.50; Mo53 6.38 5.18 12.55; Mo56 7.17 2.58 12.60; Mo59 -0.08 0.05 12.66; Mo63 2.73 0.00 12.56; Mo64 1.89 2.61 12.71; Mo65 5.47 3.84 14.47; F66 6.42 5.35 15.26; F67 3.80 4.95 14.74; F68 7.07 2.66 14.75; F69 1.51 0.86 14.07", "saddle 3": "Mo49 3.65 5.06 12.61; Mo52 4.51 2.51 12.50; Mo53 6.37 5.21 12.63; Mo56 7.24 2.62 12.61; Mo59 -0.07 0.02 12.67; Mo63 2.74 0.00 12.54; Mo64 1.89 2.53 12.62; Mo65 5.34 3.68 14.50; F66 6.41 5.46 14.72; F67 3.73 4.89 14.75; F68 7.06 2.65 14.76; F69 1.51 0.82 14.06", "saddle 4": "Mo49 3.65 5.06 12.61; Mo52 4.51 2.52 12.51; Mo53 6.37 5.20 12.62; Mo56 7.24 2.65 12.64; Mo59 -0.03 -0.01 12.66; Mo63 2.74 -0.01 12.55; Mo64 1.84 2.58 12.64; Mo65 5.34 3.69 14.52; F66 6.37 5.49 14.71; F67 3.73 4.91 14.75; F68 7.04 2.66 14.79; F69 1.52 0.87 14.05", "saddle 5": "Mo49 3.67 5.06 12.64; Mo52 4.52 2.51 12.53; Mo53 6.39 5.20 12.63; Mo56 7.22 2.64 12.63; Mo59 0.02 -0.02 12.67; Mo63 2.72 -0.03 12.56; Mo64 1.81 2.60 12.64; Mo65 5.37 3.70 14.52; F66 6.55 5.43 14.73; F67 3.81 4.96 14.79; F68 7.06 2.64 14.79; F69 1.55 0.94 14.09", "saddle 6": "Mo49 3.66 5.01 12.66; Mo52 4.57 2.52 12.51; Mo53 6.42 5.20 12.64; Mo56 7.26 2.62 12.61; Mo59 -0.09 -0.06 12.62; Mo63 2.82 0.04 12.60; Mo64 1.85 2.58 12.61; Mo65 5.42 3.65 14.52; F66 6.54 5.40 14.74; F67 3.84 4.89 14.79; F68 7.15 2.64 14.76; F69 1.89 1.19 14.15", "saddle 7": "Mo49 3.68 4.97 12.64; Mo52 4.54 2.43 12.56; Mo53 6.44 5.22 12.66; Mo56 7.23 2.63 12.61; Mo59 -0.02 0.03 12.55; Mo63 2.80 0.00 12.67; Mo64 1.79 2.57 12.55; Mo65 5.54 3.66 14.51; F66 6.42 5.54 14.76; F67 3.84 4.77 14.76; F68 7.26 2.66 14.77; F69 2.76 1.63 14.15", "saddle 8": "Mo49 3.68 5.01 12.61; Mo52 4.54 2.41 12.55; Mo53 6.42 5.21 12.65; Mo56 7.19 2.63 12.62; Mo59 -0.01 0.04 12.57; Mo63 2.78 0.00 12.65; Mo64 1.82 2.59 12.56; Mo65 5.38 3.72 14.55; F66 6.70 5.22 14.78; F67 3.71 4.79 14.80; F68 7.12 2.66 14.74; F69 3.08 1.96 14.17", "the path's end": "Mo49 3.68 4.98 12.66; Mo52 4.49 2.43 12.63; Mo53 6.44 5.23 12.63; Mo56 7.21 2.66 12.62; Mo59 -0.01 0.04 12.58; Mo63 2.71 0.01 12.61; Mo64 1.83 2.53 12.51; Mo65 5.47 3.85 14.57; F66 6.63 5.49 14.76; F67 3.81 4.97 14.81; F68 7.15 2.72 14.76; F69 4.39 2.16 14.76"}, "notes_on_the_results": {"doubts": ["The single point of the lowest adsorbed product has a force of 0.15 eV/Å, where the run that made its structure had 0.02. That run had no spin, and the single point has moments.", "At saddle 6 none of the step's own bonds is clearly forming or breaking: each is either well beyond a bond's length or little changed by the unstable mode, in which F72 moves most. So it's either a very loose saddle or that of another motion on the way, such as a group's turning. Values that rest on it are this path's, and a better path may lie lower."]}, "run_times": ["search for an adatom's site with the learned potential PET-MAD and D3(BJ), 2 runs (77 atoms): 858 to 931 s each on 16 vCPUs (AMD EPYC).", "r²SCAN+rVV10 relaxation, with the learned potential PET-MAD choosing the steps, 7 runs (77 atoms): 305 to 819 s each on 16 vCPUs (AMD EPYC, AMD EPYC 9755, Intel Xeon).", "r²SCAN+rVV10 single point, with a search for lower electronic states, 7 runs (77 atoms): 788 to 1,895 s each on 16 vCPUs (AMD EPYC, AMD EPYC 9755).", "r²SCAN+rVV10 relaxations of a molecule in the DFT code, from several shapes and spins (5 atoms): 824 s on 8 vCPUs (AMD EPYC).", "starts for a second search with the learned potential PET-MAD and D3(BJ), 2 runs (77 atoms): 191 to 226 s each on 8 vCPUs (AMD EPYC, Intel Xeon).", "searches for saddles and their ends with a learned potential, and not DFT, 7 runs (77 atoms): 23 to 65 s each on one shared H100.", "single points on a second search's paths with the learned potential PET-MAD and D3(BJ), 2 runs (77 atoms): 72 to 134 s each on 4 vCPUs (AMD EPYC).", "search for the step's paths with the learned potential PET-MAD and D3(BJ), 2 runs (77 atoms): 719 to 919 s each on 16 vCPUs (AMD EPYC).", "r²SCAN+rVV10 relaxation, with the learned potential PET-MAD choosing the steps, 9 runs (72 to 77 atoms): 282 to 1,267 s each on 32 vCPUs (AMD EPYC, AMD EPYC 9755, Intel Xeon).", "r²SCAN+rVV10 single point, with a search for lower electronic states, 27 runs (72 to 77 atoms): 247 to 965 s each on 32 vCPUs (AMD EPYC, AMD EPYC 9755, Intel Xeon).", "r²SCAN+rVV10 search for saddles and their ends in the DFT code, with the learned potential PET-MAD choosing the steps, 2 runs (77 atoms): 16,516 to 20,195 s each on 32 vCPUs (Intel Xeon, Intel Xeon 6975P-C).", "relaxations with the learned potential PET-MAD and D3(BJ) (72 atoms): 613 s on 8 vCPUs (AMD EPYC).", "r²SCAN+rVV10 relaxation of a molecule in the DFT code, with the learned potential PET-MAD choosing the steps, 4 runs (5 atoms): 131 to 524 s each on 8 vCPUs (AMD EPYC).", "r²SCAN+rVV10 single point of a molecule in the DFT code, with a search for lower electronic states, 2 runs (5 atoms): 50 to 65 s each on 8 vCPUs (AMD EPYC).", "rev-vdW-DF2 single point of a molecule in the DFT code, with a search for lower electronic states (5 atoms): 23 s on 8 vCPUs (AMD EPYC).", "RPBE single point of a molecule in the DFT code, with a search for lower electronic states (5 atoms): 13 s on 8 vCPUs (AMD EPYC).", "rev-vdW-DF2 single point, with a search for lower electronic states (77 atoms): 735 s on 16 vCPUs (AMD EPYC 9755).", "RPBE single point, with a search for lower electronic states (77 atoms): 650 s on 16 vCPUs (Intel Xeon 6975P-C).", "rev-vdW-DF2 single points on 3 structures in the DFT code, with a search for lower electronic states (77 atoms): 1,598 s on 32 vCPUs (AMD EPYC 9755).", "RPBE single points on 3 structures in the DFT code, with a search for lower electronic states (77 atoms): 562 s on 32 vCPUs (AMD EPYC).", "r²SCAN+rVV10 force constants by finite differences in the DFT code, 3 runs (72 to 77 atoms): 644 to 6,394 s each on 16 vCPUs (AMD EPYC, AMD EPYC 9755, Intel Xeon Platinum 8259CL).", "r²SCAN+rVV10 force constants by finite differences in the DFT code, 3 runs (77 atoms): 1,817 to 7,324 s each on 32 vCPUs (AMD EPYC, AMD EPYC 9755, Intel Xeon).", "r²SCAN+rVV10 force constants by finite differences in the DFT code (5 atoms): 216 s on 8 vCPUs (AMD EPYC).", "search for paths from an adatom's other sides with the learned potential PET-MAD and D3(BJ) (77 atoms): 1,838 s on 16 vCPUs (Intel Xeon).", "rev-vdW-DF2 single point, with a search for lower electronic states (77 atoms): 313 s on 32 vCPUs (AMD EPYC 9755).", "RPBE single point, with a search for lower electronic states (77 atoms): 523 s on 32 vCPUs (AMD EPYC 9755).", "relaxations with a learned potential, and not DFT (77 atoms): 1 s on one shared H100.", "r²SCAN+rVV10 rough relaxation of a proposed saddle across its mode in the DFT code, with the learned potential PET-MAD choosing the steps, 17 runs (77 atoms): 534 to 1,046 s each on 32 vCPUs (AMD EPYC 9755).", "r²SCAN+rVV10 rough relaxation of a proposed minimum in the DFT code, with the learned potential PET-MAD choosing the steps, 14 runs (77 atoms): 682 to 1,260 s each on 32 vCPUs (AMD EPYC 9755).", "rev-vdW-DF2 single points on 10 structures in the DFT code, with a search for lower electronic states (77 atoms): 5,626 s on 32 vCPUs (AMD EPYC 9755).", "RPBE single points on 10 structures in the DFT code, with a search for lower electronic states (77 atoms): 4,887 s on 32 vCPUs (AMD EPYC 9755)."]}